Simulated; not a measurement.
{"formula": "Ca2IrPtZn", "space_group": "Imm2", "property": "relaxed structure and formation energy", "method": {"name": "r²SCAN", "program": "our DFT code", "known_error": "On alloys and other crystals with few anions or none in our tests, it missed measured formation enthalpies by 0.05 eV per atom and volumes by 1.5% on average. Its competing phases and elements may have used one too. Put on one zero, their energies agreed within 0.13 meV per atom in nine of ten, but about one magnetic run in fifty ended in another state."}, "notes": ["A learned potential took the relaxation's first steps, and DFT finished it. No distortion of lower symmetry was looked for, except any that an order of spins or orbitals brings, so the crystal may be unstable against one.", "The values with spin–orbit coupling rest on a further run, with no atom moved. All the others leave it out. In our tests on six compounds, our DFT code and VASP differed by 0.01 eV per atom on average in the coupling's effect on the formation energy.", "The hull is built from a list of measured and predicted phases of these elements, in the same method. Most of those were relaxed by a learned potential and then loosely by DFT, which in a few left the potential's cell as it was.", "In our tests the cohesive energies of 22 transition metals missed by 0.4 eV per atom on average, and a compound carries its elements' errors in proportion.", "The states at the Fermi level are averaged over about 0.1 eV.", "The formation energy is relative to fcc Ca, fcc Ir, fcc Pt and hcp Zn.", "Our list of phases has no other structure of this formula, so none was compared."], "structure": {"cell": {"a": 4.144, "b": 8.683, "c": 5.691}, "sites": [["Ca", "4d", 0, 0.2976, 0], ["Ir", "2a", 0, 0, 0.2679], ["Pt", "2a", 0, 0, 0.7307], ["Zn", "2b", 0, 0.5, 0.5135]], "relaxed_in": "r²SCAN", "before_relaxation": {"source": "a calculated one from the Open Quantum Materials Database", "space_group": "Imm2", "cell": {"a": 4.201, "b": 8.738, "c": 5.701}, "sites": [["Ca", "4d", 0, 0.2979, 0], ["Ir", "2a", 0, 0, 0.2674], ["Pt", "2a", 0, 0, 0.7304], ["Zn", "2b", 0, 0.5, 0.5127]]}}, "values": {"formation_energy_eV_per_atom": -0.723, "energy_above_hull_meV_per_atom": 17, "cohesive_energy_eV_per_atom": 4.41, "band_gap_eV": 0.0, "states_at_fermi_level_per_eV_per_atom": 0.29, "unenhanced_sommerfeld_coefficient_mJ_per_K2_per_mol_of_atoms": 0.69, "density_g_per_cm3": 8.64, "volume_Å3_per_atom": 20.48, "magnetic_order": "none", "formation_energy_with_spin_orbit_eV_per_atom": -0.698, "band_gap_with_spin_orbit_eV": 0.0, "states_at_fermi_level_with_spin_orbit_per_eV_per_atom": 0.3, "dimensions_of_bonding": 3, "is_polar": true, "nearest_neighbours_Å": {"Ir–Zn": 2.53, "Pt–Zn": 2.62, "Ca–Ir": 3.0}, "neighbours": {"Ca": "3 Ir (1 at 3.00 and 2 at 3.02 Å), 3 Pt (1 at 3.00 and 2 at 3.02 Å), 4 Zn (1 at 3.28, 2 at 3.31 and 1 at 3.41 Å) and 5 Ca (1 at 3.51 and 4 at 3.62 Å)", "Ir": "2 Zn at 2.53 Å, 2 Pt at 2.63 and 3.06 Å and 6 Ca (2 at 3.00 and 4 at 3.02 Å)", "Pt": "2 Zn at 2.62 Å, 2 Ir at 2.63 and 3.06 Å and 6 Ca (2 at 3.00 and 4 at 3.02 Å)", "Zn": "2 Ir at 2.53 Å, 2 Pt at 2.62 Å and 8 Ca (2 at 3.28, 4 at 3.31 and 2 at 3.41 Å) [distorted icosahedron]"}, "lowest_mixture_of_other_formulas": [{"formula": "Ca2Pt2Zn", "space_group": "Immm", "share_of_atoms": 0.455, "formation_energy_eV_per_atom": -0.952, "structure_is_by_analogy": true}, {"formula": "Ca2Ir3Zn", "space_group": "Pmna", "share_of_atoms": 0.273, "formation_energy_eV_per_atom": -0.571, "structure_is_from": "our own calculations"}, {"formula": "Ca4Ir3Zn3", "space_group": "Cm", "share_of_atoms": 0.212, "formation_energy_eV_per_atom": -0.494, "structure_is_from": "our own calculations"}, {"formula": "Ca7Pt3", "space_group": "Pnma", "share_of_atoms": 0.061, "formation_energy_eV_per_atom": -0.769, "structure_is_by_analogy": true}], "energy_above_that_mixture_meV_per_atom": 17}, "notes_on_the_results": {"notes": ["No lower state came from starting with parallel or opposed spins."]}, "run_times": {"relaxation_and_ground_state": ["The learned potential PET-MAD, first guess at the structure, which DFT may not use (5 atoms): 11 s on 4 vCPUs (Intel Xeon).", "Our DFT code, r²SCAN single point, 8 runs: from 12 s (5 atoms, 288 k-points, light settings) to 47 s (10 atoms, 144 k-points, spin-polarised, light settings) on 4 vCPUs (AMD EPYC), summing to 2.8 min.", "Our DFT code, r²SCAN single point, 3 runs (10 atoms, spin-polarised, light settings): from 16 s (144 k-points) to 19 s (180 k-points) on 16 vCPUs (AMD EPYC), summing to 52 s.", "Our DFT code, r²SCAN relaxation (5 atoms, 576 k-points, 5 steps): 15 s on 16 vCPUs (AMD EPYC).", "Our DFT code, r²SCAN single point with band energies (5 atoms, 576 k-points, bands at 331 k-points): 40 s on 4 vCPUs (AMD EPYC).", "Our DFT code, r²SCAN single point with density of states (5 atoms, 256 k-points, 2,048-point k-mesh for the density of states): 19 s on 4 vCPUs (AMD EPYC).", "Our DFT code, r²SCAN+SOC single point with density of states (5 atoms, 256 k-points, 2,048-point k-mesh for the density of states): 25 s on 16 vCPUs (AMD EPYC).", "Together these used 40 vCPU-minutes."]}}